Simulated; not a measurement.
{"formula": "Hf2Rh3Pd3", "space_group": "Pmmm", "property": "orbital make-up of the electronic states", "method": {"name": "r²SCAN, with Löwdin's projections of the states", "program": "our DFT code", "known_error": "In our tests on 61 crystals, our DFT code and VASP agreed within 0.05 eV on a centre and 1 point on a share nine times in ten, but another choice of orbitals often changes a share by 10 to 60% of itself, and typically moves a centre by 0.1 eV, or by 0.3 for an early metal's d and 0.7 for a metal's p."}, "notes": ["Our DFT code projects the states on free atoms' orbitals, made orthogonal by Löwdin's method, and our own script averages over energy, so counts and shares are approximate.", "A shell's centre is the mean energy of the middle 80% of its filled states, over all its element's atoms, and its marks are the means around their 10% and 90% points. Its count includes its share of the bonds, so a formally empty shell has one too.", "Energies are from the Fermi level, and states are counted down to −12 eV, or −17 for Hf 5d. A shell may have gaps between its marks, so its centre is a mean and needn't be a level. Weight in a distant band can pull a mark far out, and the centre too.", "Densities of states are of both spins, and are converged to about 5%, except beside narrow peaks and in dips. Those at the Fermi level are averaged over about 0.1 eV, so beside a steep edge they take in its tail.", "The rest of the states lies in shells that aren't named, such as most elements' outer s, or in no orbital, as between the atoms. Most metals' empty p shells aren't projected on, so their neighbours' counts and shares take in part of that weight.", "These states are calculated without spin–orbit coupling, which would split Hf 5d.", "The remaining notes are on the crystal's structure and ground state.", "The magnetic orders were compared without spin–orbit coupling, which is strong on Rh, and can change which is lowest."], "caution": "The crystal's structure or ground state is in some doubt; see the notes after the results.", "structure": {"cell": {"a": 3.948, "b": 4.009, "c": 7.779}, "sites": [["Hf", "2q", 0, 0, 0.2457], ["Rh", "1b", 0.5, 0, 0], ["Rh", "1d", 0.5, 0, 0.5], ["Rh", "1e", 0, 0.5, 0], ["Pd", "1g", 0, 0.5, 0.5], ["Pd", "2t", 0.5, 0.5, 0.2494]], "relaxed_in": "r²SCAN", "starting_structure": "a calculated one from the Alexandria database"}, "values": {"filled_shells": {"Hf 5d": {"electrons_per_atom": 2.8, "centre_eV": -2.95, "lower_mark_eV": -5.1, "upper_mark_eV": -0.6}, "Rh 4d": {"electrons_per_atom": 8.3, "centre_eV": -2.39, "lower_mark_eV": -4.6, "upper_mark_eV": -0.6}, "Pd 4d": {"electrons_per_atom": 9.2, "centre_eV": -3.34, "lower_mark_eV": -4.9, "upper_mark_eV": -1.3}}, "states_at_the_fermi_level_per_eV_per_atom": 0.75, "mean_states_per_eV_per_atom_in_ranges_from_the_fermi_level": {"−1.5 to 0 eV": 1.1, "−0.3 to 0 eV": 0.93, "0 to 0.3 eV": 0.67, "0 to 1.5 eV": 0.24}, "shares_at_the_fermi_level_percent": {"Rh 4d": 53, "Pd 4d": 26, "Hf 5d": 10, "the rest": 11}, "states_at_the_fermi_level_per_eV_per_atom_of_its_element": {"Hf 5d": 0.31, "Rh 4d": 1.06, "Pd 4d": 0.52}}, "ground_state": {"method": "r²SCAN", "program": "our DFT code", "energy_above_hull_meV_per_atom": 41, "magnetic_order": "ferromagnetic", "kind_of_order_is_decided_in_this_method": false}, "notes_on_the_results": {"notes": ["Within 1.5 eV of the Fermi level the density of states, per eV and atom and averaged over about 0.1 eV, is highest (1.55) at −1.45 eV. Within 1.5 eV of the Fermi level it is lowest (0.041) at +1.30 eV.", "The remaining notes are on the crystal's structure and ground state.", "The magnetic order is undecided, since the lowest states are too close to rank with confidence. DFT often gives a metal weak moments that the real one lacks, so this one's may not be real."]}, "run_times": {"this_property": ["Our DFT code, r²SCAN single point with density of states (8 atoms, 405 k-points, 2,448-point k-mesh for the density of states, spin-polarised): 67 s on 16 vCPUs (AMD EPYC)."]}}